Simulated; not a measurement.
{"formula": "Ni8PdP2", "space_group": "P-1", "property": "optical response and colour of a metal", "method": {"name": "r²SCAN", "program": "dft", "known_error": "In our tests on 21 metals, its reflectance near 633 nm missed the measured one by 4 percentage points in the median, but by 19 to 28 in copper, TiN and AuAl₂, and in an earlier test by 38 in VN."}, "notes": ["The spectrum is that of independent particles, without local fields or spin–orbit coupling. The free electrons' damping isn't calculated, but taken as 0.1 eV. The transitions between bands are smeared by 0.1 eV, and their lifetimes, which would smooth peaks and dips, are left out.", "A reflectance is a flat surface's at normal incidence, and the colour is that of its mirror reflection in daylight. They and ε are means over polarisations. The film is free-standing and has that mean ε, and the sunlight is AM1.5G. The sphere is far smaller than the wavelength, and a value for a range is a mean over photon energy.", "The lowest plasmon is taken as the first energy at which ε₁ rises through zero with an ε₂ under 2, or under 5 if that zero is sharp. The strongest peak of energy loss can lie far higher. Over 8 eV ε₁ often grazes zero, so the plasmon can be many eV wide, and another zero could have counted. Its energy hasn't been tested against measurement."], "structure": {"cell": {"a": 4.405, "b": 4.952, "c": 6.371, "alpha": 108.53, "beta": 99.61, "gamma": 104.95}, "sites": [["Ni", "2i", 0.145, 0.8721, 0.3717], ["Ni", "2i", 0.2042, 0.4077, 0.4003], ["Ni", "2i", 0.2593, 0.5761, 0.972], ["Ni", "2i", 0.4038, 0.8896, 0.7619], ["Pd", "1a", 0, 0, 0], ["P", "2i", 0.4078, 0.3005, 0.6892]], "relaxed_in": "r²SCAN", "starting_structure": "a calculated one from the Alexandria database"}, "values": {"unscreened_plasma_energy_of_free_electrons_eV": 2.93, "least_unscreened_plasma_energy_over_polarisations_eV": 2.54, "polarisation_of_plasmon_and_onset": "in the direction in which the crystal conducts best", "lowest_plasmon_eV": 17.46, "interband_onset_eV": null, "reflectance_percent": {"450 nm": 50, "550 nm": 57, "633 nm": 59, "650 nm": 60}, "permittivity_at_633_nm": {"ε1": -5.6, "ε2": 19}, "interband_ε2": {"0.5 eV": 111, "0.75 eV": 67, "1 eV": 46, "1.25 eV": 33, "1.5 eV": 25, "2 eV": 18, "3 eV": 11, "5 eV": 7.2}, "plasmonic_quality_−ε1/ε2_at_633_nm": 0.3, "colour_CIELAB": {"L*": 80, "a*": 0, "b*": 7, "C*": 7}, "sunlight_absorbed_by_an_opaque_piece_percent": 37, "daylight_through_a_10_nm_film_percent": 26, "width_of_hyperbolic_range_eV": 0.0, "absorption_of_a_small_sphere_in_water_um2_per_um3": {"400 to 700 nm": 19, "700 to 1350 nm": 4.7}, "mean_interband_ε2_from_800_to_2500_nm": 51}, "ground_state": {"method": "r²SCAN", "program": "dft", "energy_above_hull_meV_per_atom": 107, "magnetic_order": "none"}, "notes_on_the_results": {"notes": ["The free electrons' plasma energy is 2.93 eV (3.2 at 4° from a, 3.0 at 40° from b and 2.5 at 21° from c). The plasmon is given for light polarised in the direction in which the crystal conducts best. That polarisation's ε₁ first rises through zero at 5.88 eV, but with an ε₂ of 5.5 that is too damped to count as a plasmon. The lowest zero that is sharp, or has little loss, is the plasmon at 17.46 eV.", "For light polarised in the direction in which the crystal conducts best, the ε₂ of the transitions between bands is already over 1 at 0.3 eV, the lowest energy that is looked at, so no onset is given. A clear window, in which it stays under 1 just above the plasmon, is looked for only where the plasmon lies under 5 eV.", "At 633 nm, depending on the polarisation, the reflectance runs from 57 to 61%, a contrast of 4 points.", "The absorption of a small sphere of it in water has no strong, clear peak between 0.5 and 5 eV, but rises to 65 μm² per μm³ by 5 eV. The sphere's plasmon needs ε₁ near −3.5 and a small ε₂.", "From 5.55 eV to 7.08 eV, ε₁ is negative for one polarisation and positive for another, and that is the widest of several such stretches. But to count as hyperbolic it has to be larger in size than ε₂ in both, and no such range is 0.05 eV wide. Within that stretch it comes nearest at 5.97 eV, where ε is −0.56 + 5.4i at 42° from b and 0.58 + 5.7i at 41° from a."]}, "run_times": {"this_property": ["r²SCAN single point with independent-particle optics (11 atoms, 480 k-points, 174 bands, k·p interpolation between the k-points): 3.2 min on 16 vCPUs (Intel Xeon)."]}}